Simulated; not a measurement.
{"formula": "LaScGa2", "space_group": "P4/mmm", "property": "electron–phonon coupling and superconductivity", "method": {"name": "An attempt at harmonic phonons and their coupling to the electrons by linear response in r²SCAN, without spin–orbit coupling", "program": "dft", "known_error": "In our tests, several metals that have been made had an imaginary phonon in PBEsol, and of the 48 that didn't, three had one in r²SCAN."}, "structure": {"cell": {"a": 3.551, "c": 7.118}, "sites": [["La", "1a", 0, 0, 0], ["Sc", "1b", 0, 0, 0.5], ["Ga", "2h", 0.5, 0.5, 0.295]], "relaxed_in": "r²SCAN", "starting_structure": "a calculated one from the Alexandria database"}, "values": {"electron_phonon_coupling_lambda": null, "superconducting_temperature_K": null}, "ground_state": {"method": "r²SCAN", "program": "dft", "energy_above_hull_meV_per_atom": 68, "magnetic_order": "none"}, "notes_on_the_results": {"notes": ["No value is given. In r²SCAN it has an imaginary harmonic phonon, of 2.6i meV at q = (0.25, 0.25, 0) in the reciprocal axes of the cell that is given. The crystal may distort, or be held by its atoms' own motion, or the functional may be wrong. A mode this small can also come from too few k-points. In that phonon, Ga has 60% of the atoms' mean square displacement and Sc 32%. That displacement is 100% in the plane of a and b. Of the mean square motion between Ga and its nearest neighbours (Sc and Ga), nearly all is across the bonds."]}, "run_times": {"this_property": ["r²SCAN single point (4 atoms, 100 k-points): 3 s on 4 vCPUs (AMD EPYC).", "r²SCAN relaxation (4 atoms, 432 k-points, 4 steps): 6 s on 4 vCPUs (AMD EPYC).", "r²SCAN relaxation (4 atoms, 2,366 k-points, 3 steps): 8 s on 16 vCPUs (Intel Xeon).", "r²SCAN DFPT electron–phonon coupling with its ground state, Boltzmann resistivity and Eliashberg equations, stopped early after an imaginary phonon (4 atoms, 432 k-points, 16-point q-mesh): 80 s on 16 vCPUs (Intel Xeon).", "Together these used 24 vCPU-minutes."]}}